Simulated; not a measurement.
{"formula": "PrSc3(BO3)4", "space_group": "C2/c", "property": "surface energy and band edges", "of": {"face": "(1 1 -1)", "termination": "3 O, with ScO at 0.55 Å beneath it as cut"}, "method": {"name": "r²SCAN on a slab, with HSE06 for the band edges that are marked so", "program": "our DFT code", "known_error": "In our tests on ten faces, ionisation energies were on average 0.4 eV off in HSE06 and 0.8 in r²SCAN, and up to 1.1 and 1.7 too low (MgO), and seven faces' affinities 0.3 and 0.4 eV off on average, and up to 0.9 and 1.2; the surface energy is untested."}, "notes": ["The band edges are the crystal's own, and leave out the face's states in the gap.", "The cut breaks 7.9 Sc–O (2.08 to 2.12 Å) and 2.6 Pr–O (2.45 Å) bonds per nm², for the two new faces together.", "The band edges leave out the 4f levels of Pr, which may really lie in the gap and set the ionisation energy or the affinity.", "The slab is bare and stoichiometric. A learned potential (PET-OMat) chose its cut and starting positions, from which r²SCAN relaxed it, with its middle held. A reconstruction may have been missed.", "The remaining notes are on the crystal's structure and ground state.", "Pr is calculated as trivalent, with its 4f electrons held in the core, so their moment and levels are left out. Its PAW file is pslibrary's, regenerated with an added f projector that was set by agreement with VASP.", "Pr's filled 4f level can really lie above the anions' bands, and narrow the gap greatly.", "The gap in r²SCAN is usually too narrow, unless a real 4f level lies inside it."], "structure": {"cell": {"a": 7.723, "b": 9.862, "c": 12.039, "beta": 105.2}, "sites": [["Pr", "4e", 0, 0.0347, 0.25], ["Sc", "4e", 0, 0.5745, 0.25], ["Sc", "8f", 0.0479, 0.2503, 0.5251], ["B", "8f", 0.2018, 0.3042, 0.2261], ["B", "8f", 0.2456, 0.0246, 1.0001], ["O", "8f", 0.069, 0.2364, 0.1483], ["O", "8f", 0.0982, 0.0903, 0.9323], ["O", "8f", 0.1117, 0.4051, 0.9317], ["O", "8f", 0.1617, 0.2716, 0.7053], ["O", "8f", 0.2026, 0.4422, 0.2402], ["O", "8f", 0.2468, 0.1151, 0.4949]], "relaxed_in": "r²SCAN", "starting_structure": "a measured one from the Crystallography Open Database", "slab": {"atoms": 120, "thickness_A": 17.4, "surface_cell": {"a": 6.26, "b": 12.48, "gamma": 77.0}}}, "values": {"surface_energy_J_per_m2": 0.92, "ionisation_energy_eV": 7.06, "electron_affinity_eV": 2.02, "ionisation_energy_hse06_eV": 7.88, "electron_affinity_hse06_eV": 1.43, "gap_at_face_eV": 4.37, "filled_surface_states_above_valence_top_eV": 0.57, "empty_surface_states_below_conduction_bottom_eV": 0.1, "tensile_surface_stress_averaged_over_directions_N_per_m": 1.4, "outer_atoms_move_out_from_slab_middle_A": {"O": {"least": -0.13, "greatest": -0.02}}}, "ground_state": {"method": "r²SCAN", "program": "our DFT code", "energy_above_hull_meV_per_atom": 0, "magnetic_order_without_4f_moments": "none"}, "notes_on_the_results": {"notes": ["Another cut of this face gives 0.91 J/m²."]}, "run_times": {"this_property": ["The learned potential PET-OMat, first guess at the structure, which DFT may not use (40 atoms): 15 s on 4 vCPUs (AMD EPYC).", "The learned potential PET-OMat, screening and relaxations of candidate slabs, 4 runs: from 10 s (at most 128 atoms) to 29 min (at most 128 atoms, 13 faces) on 16 vCPUs, summing to 35 min.", "Our DFT code, r²SCAN relaxation in a fixed cell, 10 runs (cell with vacuum): from 23 s (40 atoms, 9 k-points, 9 steps) to 4.0 min (240 atoms, 2 k-points, 8 steps) on 16 vCPUs, summing to 15 min.", "Our DFT code, r²SCAN single point, 18 runs: from 10 s (40 atoms, 60 k-points) to 2.9 min (240 atoms, 6 k-points, cell with vacuum) on 16 vCPUs, summing to 19 min.", "Our DFT code, r²SCAN single point (40 atoms, 4 k-points, cell with vacuum): 35 s on 4 vCPUs (Intel Xeon).", "Our DFT code, r²SCAN single point with band energies, 5 runs (cell with vacuum): from 1.7 min (80 atoms, 16 k-points, bands at 20 k-points) to 7.0 min (240 atoms, 6 k-points, bands at 12 k-points) on 16 vCPUs (Intel Xeon), summing to 19 min.", "Our DFT code, r²SCAN single point with band energies, 2 runs (40 atoms, bands at 1 k-point): 18 s (12 k-points) and 22 s (18 k-points) on 4 vCPUs (Intel Xeon).", "Our DFT code, HSE06 single point with band energies (40 atoms, 12 k-points, bands at 1 k-point): 3.1 min on 16 vCPUs (Intel Xeon).", "Our DFT code, HSE06 single point, 3 runs (cell with vacuum): from 6.4 min (40 atoms, 4 k-points) to 29 min (80 atoms, 2 k-points) on 16 vCPUs (Intel Xeon), summing to 55 min.", "Our DFT code, HSE06 single point, 2 runs (160 atoms, 2 k-points, cell with vacuum): 67 min to 2.8 h each on 32 vCPUs (Intel Xeon).", "Together these used 164 vCPU-hours.", "These runs were for 5 cuts of its faces together."]}}